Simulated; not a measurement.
{"formula": "InNbF6", "space_group": "R-3m", "property": "electric field gradients and quadrupole couplings", "method": {"name": "r²SCAN", "program": "dft", "known_error": "In our tests on 74 crystals, 83 quadrupole couplings of various elements lay typically 10% from the measured ones, and within 25% four times in five, though small ones can be far off."}, "notes": ["The gradients are for atoms at rest. Vzz is the tensor's principal value of largest size. A coupling is the size of eQVzz/h, for the isotope's tabulated quadrupole moment Q (Stone, IAEA, INDC(NDS)-0833, 2021).", "Spin–orbit coupling is left out, which can move the gradients at and beside In. In our tests it moved some heavy elements' by next to nothing, and Bi's in Bi₂Se₃ by over half.", "The remaining notes are on the crystal's structure and ground state.", "The gap of a halide in r²SCAN is typically 25 to 35% too narrow, by our tests."], "caution": "Some of these results are doubtful; see the notes after them.", "values": {"sites": {"In": {"Vzz_1e21_V_per_m2": 1.53, "asymmetry": 0.0, "Vzz_axis": "along c", "isotope": "115In", "quadrupole_coupling_size_MHz": 28.6, "highest_NQR_line_MHz": 4.76}, "Nb": {"Vzz_1e21_V_per_m2": -1.64, "asymmetry": 0.0, "isotope": "93Nb", "quadrupole_coupling_size_MHz": 12.7, "highest_NQR_line_MHz": 2.11}, "F": {"Vzz_1e21_V_per_m2": 2.34, "asymmetry": 0.81}}}, "structure": {"cell": {"a": 5.564, "c": 15.487}, "sites": [["In", "3a", 0, 0, 0], ["Nb", "3b", 0, 0, 0.5], ["F", "18h", 0.1604, 0.8396, 0.4282]], "relaxed_in": "r²SCAN", "starting_structure": "a calculated one from the Alexandria database"}, "ground_state": {"method": "r²SCAN", "program": "dft", "energy_above_hull_meV_per_atom": 46, "magnetic_order": "none"}, "notes_on_the_results": {"notes": ["By Löwdin's projections, In's p orbital along the axis of Vzz holds 0.10 electrons, and the two across it 0.13 each on average. These counts move charge from anions to cations, so they compare only between sites with like neighbours, and to about 0.03 electron. In our tests an imbalance of under 0.2 electron followed the gradient poorly.", "Where the asymmetry is near 1, Vzz's sign and axis say little.", "The remaining notes are on the crystal's structure and ground state.", "The crystal lies 46 meV per atom above another structure of this formula, one from our own calculations in space group P2/c."]}, "run_times": {"this_property": ["r²SCAN single point with electric field gradients (8 atoms, 320 k-points): 13 s on 4 vCPUs (Intel Xeon).", "r²SCAN single point (8 atoms, 320 k-points): 16 s on 4 vCPUs (Intel Xeon).", "Together these used 1.9 vCPU-minutes."]}}